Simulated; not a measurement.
{"formula": "V12IrGa3", "space_group": "Pmmm", "property": "a calculation that gave no result", "of": {"calculation": "small strains"}, "method": {"name": "small strains, for the crystal as relaxed in r²SCAN", "program": "The DFT code for the ground state"}, "caution": "The crystal's structure or ground state is in some doubt; see the notes after the results.", "structure": {"cell": {"a": 4.745, "b": 4.768, "c": 9.531}, "sites": [["V", "2i", 0.2526, 0, 0], ["V", "2j", 0.251, 0, 0.5], ["V", "2r", 0, 0.5, 0.1196], ["V", "2r", 0, 0.5, 0.3696], ["V", "4v", 0.5, 0.2548, 0.2483], ["Ir", "1f", 0.5, 0.5, 0], ["Ga", "1h", 0.5, 0.5, 0.5], ["Ga", "2q", 0, 0, 0.2502]], "relaxed_in": "r²SCAN", "starting_structure": "a calculated one from the Alexandria database"}, "ground_state": {"method": "r²SCAN", "program": "dft", "energy_above_hull_meV_per_atom": 25, "magnetic_order": "antiferromagnetic", "kind_of_order_is_decided_in_this_method": false}, "notes_on_the_results": {"notes": ["A strained cell's electrons did not reach self-consistency.", "The remaining notes are on the crystal's structure and ground state.", "The magnetic order is undecided, since the lowest states are too close to rank with confidence. DFT often gives a metal weak moments that the real one lacks, so this one's may not be real.", "In its magnetic order, a distortion strains the crystal by up to 0.5% and shifts atoms by up to 0.05 Å, which is averaged out in the structure that is given."]}, "run_times": {"this_calculation": ["r²SCAN relaxation in a fixed cell for the elastic constants, 10 runs (16 atoms, 726 k-points, spin-polarised): from 2.8 min (7 steps) to 7.6 min (11 steps) on 16 vCPUs, summing to 49 min.", "r²SCAN relaxation in a fixed cell for the elastic constants, with its SCF unconverged, 4 runs (16 atoms, 726 k-points, spin-polarised, 2 steps): 53 min to 1.7 h each on 16 vCPUs (AMD EPYC), summing to 5.6 h.", "Together these used 103 vCPU-hours."]}}